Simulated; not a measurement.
{"title": "On fluorinated β-Ga₂O₃(010), with 11.6 F per nm², B(NMe₂)₃ hands one NMe₂ to one Ga atom, and leaves with one of the surface's halogen atoms", "sort": "barrier of a ligand exchange", "process": "A model of a step in thermal atomic layer etching. Materials and reagents are varied systematically, so this pair needn't be a known or workable etch.", "equation": "F* + B(NMe₂)₃ → NMe₂* + BF(NMe₂)₂", "notation": "A star marks what is bound to the surface. Each gas is the one written molecule, though some would condense or form dimers, as those of Al and Ga do strongly. NMe₂ is dimethylamide.", "surface": "fluorinated β-Ga₂O₃(010), with 11.6 F per nm². The reacting atom is one of the top Ga atoms, chosen for its bonds to F. It starts with 3 F and 2 O as neighbours, of which no F is terminal. Only paths that hand the ligand to that atom were searched.", "series": [{"series": "On fluorides and fluorinated surfaces, B(NMe₂)₃ hands one NMe₂ to a metal atom, and leaves with one of the surface's halogen atoms", "what_changes": "the surface", "here": "fluorinated β-Ga₂O₃(010), with 11.6 F per nm²"}, {"series": "On fluorinated β-Ga₂O₃(010), with 11.6 F per nm², a reagent hands one NMe₂ to one Ga atom, and leaves with one of the surface's halogen atoms", "what_changes": "the reagent", "here": "B(NMe₂)₃"}, {"series": "On fluorinated β-Ga₂O₃(010), with 11.6 F per nm², M(NMe₂)₃ hands one NMe₂ to one Ga atom, and leaves with one of the surface's halogen atoms", "what_changes": "the central atom M", "here": "B"}, {"series": "On fluorinated β-Ga₂O₃(010), with 11.6 F per nm², BL₃ hands one L to one Ga atom, and leaves with one of the surface's halogen atoms", "what_changes": "the ligand L", "here": "NMe₂"}], "method": {"slab": "The slab was cut from the bulk crystal, with 6 planes, of which the lowest 2 are held. Some of the top layer's O were each exchanged for two F, at places that were sought with the learned potential PET-MAD and ranked in r²SCAN+rVV10. Its back has the same ending, which is held too. For this record DFT relaxed all but the 48 held atoms of the slab's 136 (Ga₄₈O₅₆F₃₂), in a periodic cell of 11.59 by 12.21 Å at 104° (1.37 nm²) that is 27.5 Å high.", "dft": "Plane-wave PAW DFT, with a cutoff of 570 eV (around which the plane waves fade out), the Γ point alone, Gaussian smearing of 0.02 eV and a dipole correction. Each gas is one molecule in a box, at the same cutoff. Structures were converged on r²SCAN+rVV10's own forces, to 0.03 eV/Å unless a doubt says otherwise, by our optimiser, in which a learned potential only chooses the next point. Each energy is then a single point with a search for lower electronic states, magnetic ones included. The values in HSE06-D3(BJ), rev-vdW-DF2 and RPBE are such single points on r²SCAN+rVV10's structures, and not those methods' own minima or saddles. RPBE has no dispersion term, so can put a state that dispersion binds, as it does a large adsorbed molecule, far too high.", "search": "Paths were searched with the potential PET-MAD (PET-MAD-S 1.6, learned from r²SCAN without spin), with D3(BJ) added. From 48 choices of reacting atoms it relaxed 214 poses with the bonds half made, tried to climb from 32 of them to saddles, and drove the bonds from 20 other starts, and found 35 paths, repeats included. The choices were of these sorts: B goes to a terminal F that isn't bonded to that Ga atom; B goes to a bridging F of the same Ga atom; B goes to a bridging F that isn't bonded to that Ga atom. 3 of the lowest paths were then tried in the DFT run that gave the path that was first chosen. Each saddle has a negative curvature in DFT, and was followed down on both sides. A lower path, or another reaction altogether, may exist. Where a path's products lie above its saddle, it was ranked mostly by their energy in the potential. The chosen path began with the reagent's centre already on the anion, so DFT also sought the way there, by drawing that bond apart. The potential also searched for deeper bound states, from about 30 starts in which the ligand had already passed. DFT relaxed the adsorbed complex from a given start, which was a minimum of the path that was first chosen.", "zero_point_terms": "They are harmonic, from the vibrations of 17 atoms at and around the reacting bonds, with all the others held. None is given for a value whose free molecule isn't wholly among those atoms.", "warnings": "The optimiser's points go through the program's interface for dynamics, which can warn of a trajectory's energy whenever the search jumps to an unrelated structure. A real change of electronic state at a given structure shows against its single point, and is then listed as a doubt."}, "known_errors": ["This sort missed our check against the temperatures at which chlorosilanes begin to exchange Cl for F on fluoride powders, which tests only an order. Over 14 cases, the path's highest point over the free reagent in r²SCAN+rVV10 put 16 of 22 like pairs (73%) in the measured order, where the mark was 75% and chance gives 50%. No other reagent or sort of surface was tested. Si(CH₃)₄, which doesn't react, lay above SiCl₄ on 5 of the 5 fluorides that have both values, where the mark was 5 of 6. No single step's measured barrier was found.", "A search with twice the effort and another seed led DFT to a highest saddle or a product over 0.1 eV lower in 8 of 28 repeated cases (by up to 1.19 eV), and to another sort of outcome in 3. On bare oxides alone, it found a lower one in 4 of 7. A finer k-mesh changed 14 cases' energies by 0.003 eV on average (0.4% of their mean size), and by at most 0.01.", "Molecules and crystals passed our check of the changes between like cases, against measured or tabulated enthalpies, which include the vibrations that these energies lack. r²SCAN+rVV10's mean errors, with their shares of the enthalpies' mean size, were 0.17 eV (5%) for 19 sublimations of halides, 0.10 eV (9%) for 13 gaseous dimers and adducts, 0.31 eV (33%) for 9 gas reactions that each exchange two to four F for Cl (half of it from InF₃ alone) and 0.33 eV (35%) for 4 reactions that form gaseous acetylacetonates. In the first two groups its values mostly lie above the enthalpies. On r²SCAN+rVV10's structures the four shares were 4, 8, 50 and 52% in HSE06-D3(BJ); 11, 10, 39 and 46% in rev-vdW-DF2; 43, 42, 41 and 53% in RPBE; 4, 5, 35 and 24% in ωB97M-V.", "Energies are electronic ones, extrapolated to no smearing, with no zero-point, thermal or entropy terms and no spin–orbit coupling. They hold for this slab and coverage, and the slab's size wasn't varied for this case."], "doubts": ["Some of these results are doubtful; see the notes after them."], "reacting_bonds": {"site_and_mechanism": "B goes to a terminal F that isn't bonded to that Ga atom", "bonds_to_form": ["N138–Ga125", "B137–F134"], "bonds_to_break": ["B137–N138"], "bonds_free_to_break_or_stay": ["F134–Ga118"]}, "outcome": "One saddle was found on the path. This path's largest rise is from the adsorbed complex to the products apart. Off this path, a larger rise is the leaving molecule's desorption (with any later settling of the surface), after the exchange, from the most strongly bound state that a separate search found. ", "values": [{"quantity": "barrier", "definition": "The energy of the saddle less that of the adsorbed complex. The path itself starts 0.54 eV above the latter, and no barrier between those two was calculated.", "eV": {"r²SCAN+rVV10": 0.65, "HSE06-D3(BJ)": 0.73, "rev-vdW-DF2": 0.64, "RPBE": 0.74}, "agreement": "The slab's 3 methods with dispersion span 0.09 eV, or 14% of r²SCAN+rVV10's value.", "zero_point_term_to_add_eV": {"r²SCAN+rVV10": -0.03}}, {"quantity": "saddle's energy from the gas", "definition": "The energy of the saddle less that of the reactants apart. It's negative where the saddle lies below the gas's level.", "eV": {"r²SCAN+rVV10": -0.73, "HSE06-D3(BJ)": -0.49, "rev-vdW-DF2": -0.41, "RPBE": 1.4}, "agreement": "The slab's 3 methods with dispersion agree on the sign, and span 0.32 eV, or 44% of r²SCAN+rVV10's value. RPBE, without dispersion, has the opposite sign to r²SCAN+rVV10."}, {"quantity": "reverse barrier", "definition": "The energy of the saddle less that of the path's end.", "eV": {"r²SCAN+rVV10": 0.22, "HSE06-D3(BJ)": 0.29, "rev-vdW-DF2": 0.25, "RPBE": 0.47}, "agreement": "The slab's 3 methods with dispersion span 0.07 eV, or 32% of r²SCAN+rVV10's value.", "zero_point_term_to_add_eV": {"r²SCAN+rVV10": -0.03}}, {"quantity": "largest rise", "definition": "Each method's own largest rise from one state to a later one, between the reactants and the products, among the path's states that it calculated. In r²SCAN+rVV10 it's from the adsorbed complex to the products apart.", "eV": {"r²SCAN+rVV10": 0.87, "HSE06-D3(BJ)": 0.73, "rev-vdW-DF2": 0.64, "RPBE": 1.4}, "agreement": "The slab's 3 methods with dispersion span 0.23 eV, or 26% of r²SCAN+rVV10's value."}, {"quantity": "adsorption energy", "definition": "The energy of the adsorbed complex less that of the reactants apart. It's negative where the gas binds, before it reacts. Only places near the reacting sites were searched.", "eV": {"r²SCAN+rVV10": -1.38, "HSE06-D3(BJ)": -1.22, "rev-vdW-DF2": -1.05, "RPBE": 0.65}, "agreement": "The slab's 3 methods with dispersion agree on the sign, and span 0.33 eV, or 24% of r²SCAN+rVV10's value. RPBE, without dispersion, has the opposite sign to r²SCAN+rVV10."}, {"quantity": "reaction energy", "definition": "The energy of the products apart less that of the reactants apart. It's negative where the step releases energy. The surface after was relaxed from this path's end, and may not be in its lowest form.", "eV": {"r²SCAN+rVV10": -0.52, "HSE06-D3(BJ)": -0.52, "rev-vdW-DF2": -0.56, "RPBE": -0.26}, "agreement": "The slab's 3 methods with dispersion agree on the sign, and span 0.04 eV, or 8% of r²SCAN+rVV10's value. RPBE, without dispersion, has the same sign as r²SCAN+rVV10."}, {"quantity": "reaction energy before anything leaves", "definition": "The energy of the path's end less that of the reactants apart.", "eV": {"r²SCAN+rVV10": -0.95, "HSE06-D3(BJ)": -0.79, "rev-vdW-DF2": -0.66, "RPBE": 0.92}, "agreement": "The slab's 3 methods with dispersion agree on the sign, and span 0.29 eV, or 31% of r²SCAN+rVV10's value. RPBE, without dispersion, has the opposite sign to r²SCAN+rVV10."}, {"quantity": "desorption energy of what leaves", "definition": "The energy of the products apart less that of the path's end. It includes the surface's relaxation afterwards, and no barrier to it was searched for.", "eV": {"r²SCAN+rVV10": 0.44, "HSE06-D3(BJ)": 0.27, "rev-vdW-DF2": 0.1, "RPBE": -1.18}, "agreement": "The slab's 3 methods with dispersion agree on the sign, and span 0.34 eV, or 77% of r²SCAN+rVV10's value. RPBE, without dispersion, has the opposite sign to r²SCAN+rVV10."}, {"quantity": "reaction energy once the surface has settled", "definition": "The same equation's energy, with the surface after in the lowest form that a separate search found for the ligand on that atom. It was relaxed by DFT, at a cutoff of 570 eV throughout, and no path to it was calculated. This record's doubts don't cover that form.", "eV": {"r²SCAN+rVV10": -1.19, "rev-vdW-DF2": -1.18, "RPBE": -0.87, "HSE06-D3(BJ)": -1.23, "ωB97M-V": -1.22}, "agreement": "The slab's 4 methods with dispersion agree on the sign, and span 0.05 eV, or 4% of r²SCAN+rVV10's value. RPBE, without dispersion, has the same sign as r²SCAN+rVV10."}, {"quantity": "energy of the deepest bound state that a separate search found", "definition": "From the reactants apart. The potential proposed it, and DFT relaxed it. The way into it wasn't calculated. In it the exchange is done, and the molecule that is to leave is still adsorbed. It has the bonds Ga125–N156 2.06, Ga126–N156 2.07, Ga128–F129 2.07, F129–B137 1.42, B137–N138 1.40 and B137–N147 1.40 Å.", "eV": {"r²SCAN+rVV10": -2.27, "HSE06-D3(BJ)": -2.13, "rev-vdW-DF2": -1.98, "RPBE": -0.41}, "agreement": "The slab's 3 methods with dispersion agree on the sign, and span 0.29 eV, or 13% of r²SCAN+rVV10's value. RPBE, without dispersion, has the same sign as r²SCAN+rVV10."}, {"quantity": "rise from that state", "definition": "The energy of the leaving gas and the surface that this state leaves (which is lower than the surface after the step), less that state's. It is the leaving molecule's desorption (with any later settling of the surface), after the exchange, from the most strongly bound state that a separate search found. It matters only if the molecule reaches that state. The other values count from the path's own states.", "eV": {"HSE06-D3(BJ)": 0.95, "rev-vdW-DF2": 0.82, "RPBE": -0.4}}], "notes": ["The bond B137–F134 is already made at the path's start, so the reagent is chemically bound there. A rough scan in DFT drew that bond out to 2.55 Å, where the N was still on the Ga, and the energy had reached the saddle's and was still rising. So the way into that adduct is unknown.", "No rate is given, since the barrier or the vibrations that were calculated don't support one."], "states": {"about": "All of these are r²SCAN+rVV10's, unless a key names another method. An atom's number is its place in the cell, and a bonded neighbour is any atom within about 1.3 times the sum of the covalent radii, which at a saddle can be a mere contact. Energies count from the surface before the step, with any arriving gas far away. An imaginary wavenumber is from DFT's curvature along a direction that the optimiser's model gave, so its size is a lower limit. Stiff vibrations are the harmonic ones above 1300 cm⁻¹, of the atoms around the reacting bonds alone. A slab's gap and edges are those of the whole thin slab at its k-points, surface states and underside included, so they aren't the material's own. Where a molecule has no bound empty level, its LUMO is a state of its box. The dipole is the whole cell's, and is positive where its positive end is on top.", "in_order": [{"state": "the surface before the step", "is": "a minimum", "lengths_Å": {"F134–Ga118": 1.74}, "bonded_neighbours_Å": {"Ga118": "F134 1.74, F122 1.99, O90 1.87, O116 1.87, O106 2.05", "Ga125": "O102 1.85, O116 1.87, F109 1.93, F131 1.94, F129 1.98", "F134": "Ga118 1.74"}, "bader_charges_e": {"Ga118": 2.07, "Ga125": 2.11, "F134": -0.72}, "gap_eV": {"r²SCAN+rVV10": 3.34, "HSE06-D3(BJ)": 4.58}, "band_edges_from_the_vacuum_eV": {"r²SCAN+rVV10": {"highest_filled": -8.92, "lowest_empty": -5.59}, "HSE06-D3(BJ)": {"highest_filled": -9.83, "lowest_empty": -5.24}}, "dipole_e_Å": 0.0}, {"state": "the arriving gas", "is": "a molecule of BC₆H₁₈N₃", "lengths_Å": {"B137–N138": 1.44}, "stiff_vibrations_per_cm": [1410, 1424], "bonded_neighbours_Å": {"B137": "N147 1.44, N156 1.44, N138 1.44", "N138": "B137 1.44, C139 1.44, C140 1.44"}, "bader_charges_e": {"B137": 2.28, "N138": -1.51}, "homo_lumo_gap_eV": {"r²SCAN+rVV10": 4.55, "HSE06-D3(BJ)": 4.91}}, {"state": "the adsorbed complex", "is": "a minimum off the path, the lowest that was found with the gas whole, which may lie at another site", "energy_eV": -1.38, "lengths_Å": {"B137–N138": 1.43, "N156–Ga125": 2.05, "B137–F129": 2.34}, "stiff_vibrations_per_cm": [1301, 1418], "bonded_neighbours_Å": {"Ga125": "O116 1.88, O102 1.95, F131 1.99, F109 2.00, N156 2.05", "F129": "Ga126 1.78", "B137": "N147 1.42, N138 1.43, N156 1.59", "N138": "B137 1.43, C139 1.45, C140 1.46", "N156": "C157 1.50, C158 1.51, B137 1.59, Ga125 2.05"}, "bader_charges_e": {"Ga125": 2.0, "F129": -0.76, "B137": 2.27, "N138": -1.52, "N156": -1.38, "sum over the atoms from the gas": 0.31}, "gap_eV": {"r²SCAN+rVV10": 1.1, "HSE06-D3(BJ)": 2.08}, "dipole_e_Å": 0.94, "other_bonds_since_the_reactants": "Ga125–N156 formed, and Ga125–F129 parted"}, {"state": "the path's start", "is": "a minimum", "energy_eV": -0.85, "lengths_Å": {"N138–Ga125": 2.08, "B137–F134": 1.65, "B137–N138": 1.7, "F134–Ga118": 1.84}}, {"state": "the saddle", "is": "a saddle", "energy_eV": -0.73, "lengths_Å": {"N138–Ga125": 1.97, "B137–F134": 1.5, "B137–N138": 2.17, "F134–Ga118": 1.88}, "angles_deg": {"B137–N138–Ga125": 117, "N138–B137–F134": 91, "Ga118–F134–B137": 135}, "imaginary_wavenumber_per_cm": 135, "stiff_vibrations_per_cm": [1441], "bonded_neighbours_Å": {"Ga118": "O116 1.83, O90 1.85, O106 1.95, F134 1.88, F122 1.95", "Ga125": "O116 1.93, O102 2.01, N138 1.97, F109 2.01, F131 2.07, F129 2.29", "F134": "B137 1.50, Ga118 1.88", "B137": "N156 1.42, N147 1.43, F134 1.50", "N138": "C140 1.48, C139 1.48, Ga125 1.97"}, "bader_charges_e": {"Ga118": 2.05, "Ga125": 1.98, "F134": -0.82, "B137": 2.28, "N138": -1.15}, "gap_eV": {"r²SCAN+rVV10": 0.73, "HSE06-D3(BJ)": 1.71}, "dipole_e_Å": 0.84}, {"state": "the path's end", "is": "a minimum", "energy_eV": -0.95, "lengths_Å": {"N138–Ga125": 1.86, "B137–F134": 1.44, "B137–N138": 3.12, "F134–Ga118": 1.94}, "stiff_vibrations_per_cm": [1574], "bonded_neighbours_Å": {"Ga118": "O116 1.82, O90 1.85, O106 1.96, F134 1.94, F122 1.95", "Ga125": "N138 1.86, O116 1.94, O102 1.99, F109 2.05, F131 2.08", "F134": "B137 1.44, Ga118 1.94", "B137": "N156 1.39, N147 1.40, F134 1.44", "N138": "C140 1.46, C139 1.46, Ga125 1.86"}, "bader_charges_e": {"Ga118": 2.05, "Ga125": 1.95, "F134": -0.83, "B137": 2.33, "N138": -1.19}, "gap_eV": {"r²SCAN+rVV10": 0.53, "HSE06-D3(BJ)": 1.46}, "dipole_e_Å": 0.94, "other_bonds_since_the_reactants": "Ga125–F129 parted"}, {"state": "the surface after the step", "is": "a minimum", "lengths_Å": {"N138–Ga125": 2.17}, "bonded_neighbours_Å": {"Ga118": "O116 1.84, O90 1.85, O106 2.17, F122 1.98, N138 2.01", "Ga125": "O116 1.91, O102 1.95, F109 1.97, F131 1.98, F129 2.11, N138 2.17", "N138": "C139 1.47, C140 1.49, Ga118 2.01, Ga125 2.17"}, "bader_charges_e": {"Ga118": 1.92, "Ga125": 2.04, "N138": -1.19}, "gap_eV": {"r²SCAN+rVV10": 2.91, "HSE06-D3(BJ)": 3.9}, "band_edges_from_the_vacuum_eV": {"r²SCAN+rVV10": {"highest_filled": -7.63, "lowest_empty": -4.72}, "HSE06-D3(BJ)": {"highest_filled": -8.27, "lowest_empty": -4.37}}, "dipole_e_Å": 0.66, "other_bonds_since_the_reactants": "Ga118–N138 formed"}, {"state": "the leaving gas", "is": "a molecule of BC₄H₁₂N₂F", "lengths_Å": {"B137–F134": 1.36}, "stiff_vibrations_per_cm": [1366, 1497], "bonded_neighbours_Å": {"F134": "B137 1.36", "B137": "F134 1.36, N147 1.42, N156 1.42"}, "bader_charges_e": {"F134": -0.86, "B137": 2.35}, "homo_lumo_gap_eV": {"r²SCAN+rVV10": 4.85, "HSE06-D3(BJ)": 5.22}}]}, "structures": {"about": "Positions in Å of the reacting groups and the atoms that hold them, with the vacuum along +z. The minima and saddles are r²SCAN+rVV10's. The slab is periodic in its plane, so two bonded atoms may be printed a cell apart.", "the path's start": "O90 4.22 4.10 13.34; O102 4.33 0.09 13.82; O106 1.59 3.93 13.47; F109 5.79 2.15 14.83; O116 2.83 2.15 14.87; Ga118 3.05 3.98 14.78; F122 2.82 5.92 14.88; Ga125 4.28 1.10 15.55; F129 5.92 -0.22 16.07; F131 2.72 0.00 16.28; F134 4.22 4.08 16.20; B137 4.18 3.50 17.74; N138 4.63 1.88 17.45; C139 6.05 1.64 17.87; C140 3.83 1.09 18.43; H141 6.75 1.91 17.09; H142 6.18 0.59 18.11; H143 6.24 2.24 18.76; H144 2.77 1.21 18.27; H145 4.09 1.42 19.44; H146 4.09 0.03 18.34; N147 2.78 3.68 18.17; C148 1.64 3.65 17.30; C149 2.40 3.53 19.56; H150 1.75 4.34 16.44; H151 0.76 4.06 17.81; H152 1.37 2.66 16.91; H153 1.79 2.63 19.73; H154 1.81 4.39 19.90; H155 3.28 3.44 20.20; N156 5.20 4.28 18.42; C157 4.81 5.50 19.14; C158 6.48 4.53 17.77; H159 3.93 5.35 19.75; H160 4.62 6.33 18.45; H161 5.63 5.79 19.80; H162 6.62 3.89 16.90; H163 6.52 5.56 17.41; H164 7.33 4.37 18.44", "the saddle": "O90 4.22 4.10 13.34; O102 4.33 0.10 13.85; O106 1.59 3.94 13.45; F109 5.79 2.16 14.83; O116 2.80 2.18 14.90; Ga118 3.03 3.99 14.76; F122 2.82 5.92 14.87; Ga125 4.26 1.11 15.59; F129 6.01 -0.26 16.13; F131 2.67 -0.01 16.29; F134 4.19 4.21 16.22; B137 4.10 3.94 17.69; N138 4.58 1.85 17.39; C139 5.96 1.66 17.89; C140 3.71 1.22 18.40; H141 6.71 1.90 17.14; H142 6.13 0.63 18.21; H143 6.10 2.31 18.75; H144 2.66 1.39 18.18; H145 3.95 1.65 19.37; H146 3.89 0.14 18.47; N147 2.75 3.98 18.17; C148 1.59 3.95 17.31; C149 2.40 3.81 19.56; H150 1.71 4.61 16.43; H151 0.73 4.39 17.81; H152 1.31 2.94 16.97; H153 1.77 2.92 19.71; H154 1.84 4.68 19.94; H155 3.29 3.68 20.18; N156 5.22 4.52 18.36; C157 5.08 5.54 19.38; C158 6.51 4.63 17.69; H159 4.05 5.63 19.71; H160 5.37 6.52 18.97; H161 5.71 5.33 20.25; H162 6.55 3.98 16.82; H163 6.68 5.66 17.36; H164 7.33 4.35 18.36", "the path's end": "O90 4.22 4.11 13.37; O102 4.32 0.10 13.86; O106 1.59 3.95 13.46; F109 5.78 2.14 14.81; O116 2.77 2.20 14.93; Ga118 3.03 3.99 14.78; F122 2.79 5.93 14.86; Ga125 4.21 1.08 15.58; F129 6.16 -0.35 16.30; F131 2.61 -0.03 16.31; F134 4.09 4.41 16.35; B137 3.84 4.75 17.73; N138 4.54 1.74 17.29; C139 5.89 1.82 17.83; C140 3.62 1.38 18.36; H141 6.62 2.05 17.06; H142 6.21 0.89 18.32; H143 5.91 2.62 18.58; H144 2.58 1.50 18.05; H145 3.80 2.06 19.21; H146 3.75 0.36 18.73; N147 2.53 4.52 18.17; C148 1.41 4.25 17.29; C149 2.19 4.37 19.57; H150 1.52 4.76 16.33; H151 0.49 4.68 17.69; H152 1.25 3.17 17.13; H153 1.66 3.42 19.72; H154 1.53 5.18 19.91; H155 3.09 4.35 20.19; N156 4.94 5.29 18.38; C157 4.82 6.24 19.47; C158 6.30 5.20 17.87; H159 3.77 6.45 19.68; H160 5.30 7.18 19.19; H161 5.30 5.86 20.39; H162 6.36 4.49 17.05; H163 6.64 6.18 17.51; H164 6.98 4.87 18.66", "the deeper bound state": "O90 4.23 4.12 13.38; O102 4.33 -0.02 13.62; O106 1.63 3.89 13.54; F109 5.72 2.13 14.76; O116 2.92 2.07 14.85; Ga118 3.16 3.92 14.89; F122 2.79 5.89 14.90; Ga125 4.30 0.85 15.27; Ga126 7.28 -0.85 15.27; Ga128 -1.52 0.97 15.33; F129 -1.20 1.89 17.15; F131 2.79 -0.02 16.29; F134 3.90 4.05 16.48; B137 -0.12 1.90 18.09; N138 0.06 0.73 18.83; C139 -0.97 -0.29 18.96; C140 1.36 0.28 19.29; H141 -1.94 0.11 18.65; H142 -1.05 -0.62 20.00; H143 -0.75 -1.16 18.33; H144 2.13 0.98 19.00; H145 1.59 -0.69 18.84; H146 1.38 0.15 20.38; N147 0.58 3.11 18.18; C148 1.39 3.47 19.32; C149 0.50 4.17 17.19; H150 1.26 2.76 20.14; H151 1.09 4.46 19.68; H152 2.45 3.53 19.06; H153 1.52 4.50 16.93; H154 -0.04 5.04 17.56; H155 0.00 3.81 16.30; N156 5.78 0.00 16.42; C157 6.33 1.07 17.31; C158 5.24 -1.07 17.32; H159 6.89 1.81 16.75; H160 7.00 0.62 18.05; H161 5.51 1.57 17.84; H162 4.69 -1.80 16.74; H163 6.06 -1.56 17.84; H164 4.57 -0.62 18.05"}, "notes_on_the_results": {"doubts": ["The path's start lies 0.54 eV above the adsorbed complex. No path up to it was converged, so a higher saddle may lie there.", "This path leaves the surface 0.67 eV above its lowest form, so its reaction energy, and any rise to its products, overstate what the exchange has to cost."]}, "run_times": ["search for a molecule's low forms with the learned potential OrbMol-v2, 2 runs (20 to 28 atoms): 65 to 109 s each on 8 vCPUs (AMD EPYC).", "search for the step's paths with the learned potential PET-MAD and D3(BJ) (164 atoms): 7,111 s on 16 vCPUs (Intel Xeon).", "r²SCAN+rVV10 relaxation, with the learned potential PET-MAD choosing the steps, 15 runs (136 to 164 atoms): 41 to 441 s each on 16 vCPUs (AMD EPYC, AMD EPYC 9755, Intel Xeon).", "r²SCAN+rVV10 single point, with a search for lower electronic states, 21 runs (136 to 164 atoms): 55 to 445 s each on 16 vCPUs (AMD EPYC, AMD EPYC 9755, Intel Xeon, Intel Xeon 6975P-C, Intel Xeon Platinum 8488C).", "r²SCAN+rVV10 relaxation of a molecule in the DFT code, with the learned potential PET-MAD choosing the steps, 3 runs (20 to 28 atoms): 37 to 71 s each on 8 vCPUs (AMD EPYC, Intel Xeon).", "r²SCAN+rVV10 single point of a molecule in the DFT code, with a search for lower electronic states, 4 runs (20 to 28 atoms): 45 to 111 s each on 8 vCPUs (AMD EPYC 9755).", "r²SCAN+rVV10 search for saddles and their ends in the DFT code, with the learned potential PET-MAD choosing the steps, 3 runs (164 atoms): 791 to 1,012 s each on 16 vCPUs (AMD EPYC, AMD EPYC 9755, Intel Xeon 6975P-C).", "rev-vdW-DF2 single point of a molecule in the DFT code, with a search for lower electronic states, 3 runs (20 to 28 atoms): 33 to 74 s each on 8 vCPUs (AMD EPYC 9755).", "RPBE single point of a molecule in the DFT code, with a search for lower electronic states, 3 runs (20 to 28 atoms): 33 to 37 s each on 8 vCPUs (AMD EPYC 9755, Intel Xeon).", "HSE06-D3(BJ) single point of a molecule in the DFT code, with a search for lower electronic states, 4 runs (20 to 28 atoms): 11 to 12 s each on one H100.", "rev-vdW-DF2 single point, with a search for lower electronic states, 5 runs (136 to 164 atoms): 44 to 153 s each on 16 vCPUs (AMD EPYC, AMD EPYC 9755, Intel Xeon, Intel Xeon 6975P-C).", "RPBE single point, with a search for lower electronic states, 5 runs (136 to 164 atoms): 32 to 140 s each on 16 vCPUs (AMD EPYC, Intel Xeon, Intel Xeon 6975P-C).", "HSE06-D3(BJ) single point, with a search for lower electronic states, 2 runs (136 atoms): 14 to 18 s each on one H200.", "rev-vdW-DF2 single points on 4 structures in the DFT code, with a search for lower electronic states, 2 runs (164 atoms): 514 to 629 s each on 16 vCPUs (AMD EPYC 9755, Intel Xeon 6975P-C).", "RPBE single points on 4 structures in the DFT code, with a search for lower electronic states, 2 runs (164 atoms): 331 to 614 s each on 16 vCPUs (AMD EPYC, Intel Xeon).", "HSE06-D3(BJ) single points on 4 structures in the DFT code, with a search for lower electronic states, 2 runs (164 atoms): 77 to 104 s each on one H100.", "r²SCAN+rVV10 force constants by finite differences in the DFT code, 10 runs (136 to 164 atoms): 727 to 2,256 s each on 16 vCPUs (AMD EPYC, AMD EPYC 9755, Intel Xeon 6975P-C).", "r²SCAN+rVV10 force constants by finite differences in the DFT code, 3 runs (20 to 28 atoms): 261 to 527 s each on 8 vCPUs (AMD EPYC, Intel Xeon).", "search for bound states with the learned potential PET-MAD and D3(BJ), 2 runs (164 atoms): 594 to 653 s each on 16 vCPUs (AMD EPYC, AMD EPYC 9755).", "HSE06-D3(BJ) single point, with a search for lower electronic states, 2 runs (144 to 164 atoms): 19 to 22 s each on one H100.", "ωB97M-V single point, with a search for lower electronic states (136 atoms): 46 s on one H200.", "search for low forms with the learned potential PET-MAD and D3(BJ) (144 atoms): 1,734 s on 16 vCPUs (AMD EPYC).", "HSE06-D3(BJ) single point, with a search for lower electronic states (144 atoms): 374 s on 16 vCPUs (AMD EPYC).", "ωB97M-V single point, with a search for lower electronic states (144 atoms): 2,842 s on 16 vCPUs (Intel Xeon).", "r²SCAN+rVV10 relaxation of a molecule in the DFT code, with the learned potential OrbMol-v2 choosing the steps, 2 runs (20 to 28 atoms): 64 to 152 s each on 16 vCPUs (Intel Xeon).", "r²SCAN+rVV10 single point of a molecule in the DFT code, with a search for lower electronic states (28 atoms): 114 s on 16 vCPUs (Intel Xeon).", "rev-vdW-DF2 single point of a molecule in the DFT code, with a search for lower electronic states (28 atoms): 39 s on 16 vCPUs (AMD EPYC).", "RPBE single point of a molecule in the DFT code, with a search for lower electronic states (28 atoms): 28 s on 16 vCPUs (AMD EPYC 9755).", "ωB97M-V single point of a molecule in the DFT code, with a search for lower electronic states, 2 runs (20 to 28 atoms): 17 to 19 s each on one H100."]}